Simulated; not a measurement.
{"material": "AlN with B on 25% of the cation sites, stress-free", "wanted": "its permittivity, stiffness and piezoelectric constants", "series": ["AlN with 12 X on cation sites, in a cell of 48 formula units, stress-free: the element X changes", "AlN with n B on cation sites, in a cell of 48 formula units, stress-free: the number n changes", "AlN with 12 B on cation sites, in a cell of 48 formula units, stress-free: the dopants' arrangement changes"], "method": "Plane-wave PAW DFT in our DFT code, at 0 K, in a neutral periodic cell of 48 formula units, Al36B12N48, with a smooth cutoff centred at 570 eV (510 in HSE06). Structures were searched with the learned potential PET-MAD, and relaxed on the forces of r²SCAN+rVV10. The cations are in one fixed quasi-random arrangement. The cell's a and c are relaxed, and it keeps its hexagonal shape. Values in r²SCAN, PBEsol, LDA and HSE06 are each relaxed again in that functional, on its own lattice. Gaps are between the last filled and the first empty level on four k-points that include Γ, after a search for lower electronic states. Optical permittivities and Born charges are by perturbation theory, on k-points that our DFT code refines. The ions' harmonic response, the stiffness and the Berry phases are by finite differences on the k-point (¼, ¼, ¼), and in HSE06 on those four points.", "definitions": "Permittivities are relative and at fixed strain, stiffnesses are at fixed field, and piezoelectric constants are the proper ones. All are those of one domain, with no part from moving walls, hopping defects or a change of phase. Axis 3 is c, from a cation to the anion that it bonds along c, and the tensors are averaged about it. d33f = e33/C33 and e31f = e31 − e33·C13/C33 are a clamped film's, kt² = e33²/(e33² + ε₀·ε33·C33), and the sound speed is the longitudinal one at open circuit. The effective polar frequency is that at which one vibration with all the Born charges' strength would give the ions' part of the permittivity. The shifts are means along axis 3, for a field or a strain along it, and linearity is tested only there. Coordinations are Hoppe's effective ones.", "known_errors": ["Mean errors of r²SCAN+rVV10 against measurements at room temperature, with marks that were set beforehand: undoped wurtzites' stiffness, 5% on 15 values (mark 10%); undoped wurtzites' piezoelectric constants, 17% on 6 values (mark 20%); undoped wurtzites' static permittivity, 8% on 5 values (mark 15%); AlScN's stiffness, 5% on 14 values (mark 10%) and 8% on 6 changes with doping (mark 50%); AlScN's piezoelectric constants e, 10% on 11 values (mark 20%) and 22% on 2 changes with doping (mark 50%); AlScN's piezoelectric constants d, 13% on 7 values (mark 30%); d33 in wurtzite alloys other than AlScN, 57% on 4 values (mark 30%), which misses; their gain in d33, 37% on 6 changes with doping (mark 50%); AlN alloys' coupling, 36% on 7 values (mark 30%) and 65% on 2 changes with doping (mark 50%), which misses; AlN alloys' sound speed, 6% on 5 values (mark 7%) and 20% on 3 changes with doping (mark 50%); AlN alloys' static permittivity, 19% on 8 values (mark 20%); wurtzites' optical permittivity, 12% on 11 values (mark 10%) and 37% on 5 changes with doping (mark 50%), which misses.", "For AlN and its alloys alone, the sizes were off by these amounts: static permittivity −35 to +15% (9 values); constants e −13 to +24% (14 values); constants d −22 to +28% (9 values); coupling −4 to +94% (7 values); stiffness −16 to +14% (19 values); optical permittivity −6 to −3% (3 values).", "Most alloys' measured values are films' or resonators', and laboratories differ by up to about half, so that error may not all be the method's. Strained films, GaN's piezoelectric constants and hosts other than AlN, GaN and ZnO weren't checked against measurements.", "Against denser k-meshes, in three alloys, the semilocal permittivities, stiffnesses and e33 moved by 0.2% at most, and the shears' e by under 2%.", "In 8 polar cells VASP, along our DFT code's patterns of shifts, differed on average by 12.6% in the ions' part of ε33, 1.2% in e33 and 0.3% in C33.", "In 12 nitride alloys, the standard deviation between two or three quasi-random arrangements was 0 to 8% in e33, 1 to 12% in d33f and 0 to 5% in ε33."], "phases": {"wurtzite": {"static_permittivity_33": {"r²SCAN+rVV10": 11.8, "r²SCAN": 11.56, "PBEsol": 12.54, "LDA": 12.98, "HSE06": 10.96}, "static_permittivity_11": {"r²SCAN+rVV10": 8.8, "r²SCAN": 8.85, "PBEsol": 9.09, "LDA": 8.82, "HSE06": 8.54}, "optical_permittivity_33": {"r²SCAN+rVV10": 4.58, "r²SCAN": 4.56, "PBEsol": 4.98, "LDA": 4.89, "HSE06": 4.48}, "optical_permittivity_11": {"r²SCAN+rVV10": 4.38, "r²SCAN": 4.37, "PBEsol": 4.74, "LDA": 4.65, "HSE06": 4.31}, "e33_C_per_m2": {"r²SCAN+rVV10": 1.05, "r²SCAN": 1.0, "PBEsol": 1.17, "LDA": 1.16, "HSE06": 1.16}, "e31_C_per_m2": {"r²SCAN+rVV10": -0.68, "r²SCAN": -0.62, "PBEsol": -0.8, "LDA": -0.93, "HSE06": -0.65}, "e15_C_per_m2": {"r²SCAN+rVV10": -0.14, "r²SCAN": -0.12, "PBEsol": -0.22, "LDA": -0.25, "HSE06": -0.18}, "d33_pm_per_V": {"r²SCAN+rVV10": 3.7, "r²SCAN": 3.5, "PBEsol": 4.5, "LDA": 4.4, "HSE06": 3.9}, "d31_pm_per_V": {"r²SCAN+rVV10": -1.9, "r²SCAN": -1.7, "PBEsol": -2.3, "LDA": -2.4, "HSE06": -1.9}, "d15_pm_per_V": {"r²SCAN+rVV10": -1.0, "r²SCAN": -0.9, "PBEsol": -1.8, "LDA": -1.9, "HSE06": -1.3}, "d33f_pm_per_V": {"r²SCAN+rVV10": 2.58, "r²SCAN": 2.47, "PBEsol": 3.07, "LDA": 2.92, "HSE06": 2.83}, "e31f_C_per_m2": {"r²SCAN+rVV10": -1.0, "r²SCAN": -0.91, "PBEsol": -1.17, "LDA": -1.29, "HSE06": -1.0}, "thickness_coupling_kt2_percent": {"r²SCAN+rVV10": 2.5, "r²SCAN": 2.4, "PBEsol": 3.1, "LDA": 2.9, "HSE06": 3.3}, "C33_GPa": {"r²SCAN+rVV10": 406, "r²SCAN": 404, "PBEsol": 382, "LDA": 399, "HSE06": 410}, "C11_GPa": {"r²SCAN+rVV10": 454, "r²SCAN": 452, "PBEsol": 427, "LDA": 447, "HSE06": 458}, "C12_GPa": {"r²SCAN+rVV10": 152, "r²SCAN": 149, "PBEsol": 149, "LDA": 156, "HSE06": 155}, "C13_GPa": {"r²SCAN+rVV10": 120, "r²SCAN": 119, "PBEsol": 118, "LDA": 123, "HSE06": 123}, "C44_GPa": {"r²SCAN+rVV10": 136, "r²SCAN": 136, "PBEsol": 125, "LDA": 131, "HSE06": 137}, "sound_speed_along_c_km_per_s": {"r²SCAN+rVV10": 11.17, "r²SCAN": 11.15, "PBEsol": 10.9, "LDA": 11.0, "HSE06": 11.25}, "gap_eV": {"r²SCAN+rVV10": 4.44, "r²SCAN": 4.44, "PBEsol": 3.78, "LDA": 3.83, "HSE06": 5.2}, "lattice_constants_A": {"r²SCAN+rVV10": [2.973, 4.8], "r²SCAN": [2.976, 4.807], "PBEsol": [2.979, 4.804], "LDA": [2.956, 4.767], "HSE06": [2.971, 4.792]}, "what_explains_them_in_r²SCAN+rVV10": {"c_over_a": 1.615, "mean_u": 0.3849, "least_and_most_buckling_of_a_column_A": [0.04, 0.76], "volume_per_cation_site_A3": 18.37, "density_g_per_cm3": 3.339, "by_element": {"Al": {"coordination": 4.0, "bond_A": 1.872, "bader_charge_e": 2.5, "born_charge_11_33_e": [2.55, 2.75], "shift_against_N_pm_per_MV_per_cm": 0.28, "shift_against_N_pm_per_percent_of_strain": 0.94}, "B": {"coordination": 3.8, "bond_A": 1.63, "bader_charge_e": 2.21, "born_charge_11_33_e": [2.31, 2.24], "shift_against_N_pm_per_MV_per_cm": 0.24, "shift_against_N_pm_per_percent_of_strain": -0.31}, "N": {"coordination": 3.5, "bond_A": 1.771, "bader_charge_e": -2.43, "born_charge_11_33_e": [-2.49, -2.62]}}, "largest_shear_stress_that_the_held_shape_leaves_GPa": 1.6, "effective_polar_frequency_11_33_per_cm": [676, 553], "ions'_part_of_the_permittivity_33": {"linear": 7.21, "between fields of ±1 MV/cm": 7.2}, "with_the_ions_clamped": {"e33_C_per_m2": -0.5, "C33_GPa": 520}, "ions'_part_of_e33_C_per_m2": {"linear": 1.55, "between strains of ±0.5%": 1.54}}}}, "changes": {"from": "AlN, stress-free", "the wurtzite phase's static permittivity along c": {"r²SCAN+rVV10": 2.65, "r²SCAN": 2.39, "PBEsol": 2.75, "LDA": 3.45, "HSE06": 1.81, "methods_agree_on_the_sign": "yes"}, "the wurtzite phase's e33, in C/m²": {"r²SCAN+rVV10": -0.46, "r²SCAN": -0.46, "PBEsol": -0.42, "LDA": -0.48, "HSE06": -0.37, "methods_agree_on_the_sign": "yes"}, "the wurtzite phase's d33 with its plane clamped, in pm/V": {"r²SCAN+rVV10": -1.34, "r²SCAN": -1.34, "PBEsol": -1.41, "LDA": -1.51, "HSE06": -1.19, "methods_agree_on_the_sign": "yes"}, "the wurtzite phase's thickness coupling kt², in %": {"r²SCAN+rVV10": -4.3, "r²SCAN": -4.0, "PBEsol": -4.5, "LDA": -5.0, "HSE06": -3.8, "methods_agree_on_the_sign": "yes"}, "the wurtzite phase's C33, in GPa": {"r²SCAN+rVV10": 22, "r²SCAN": 20, "PBEsol": 28, "LDA": 28, "HSE06": 29, "methods_agree_on_the_sign": "yes"}}, "r²SCAN+rVV10_structure_of_the_wurtzite_phase": {"cell_A": [[8.919, 0.0, 0.0], [0.0, 10.299, 0.0], [0.0, 0.0, 9.601]], "fractional_positions": {"Al": "0.0024 0.9930 0.0020; 0.1771 0.2436 0.9965; 0.9989 0.1715 0.2521; 0.1691 0.4215 0.2411; 0.0071 0.9975 0.5022; 0.1782 0.2466 0.5062; 0.0047 0.1627 0.7528; 0.1794 0.4183 0.7527; 0.0005 0.5047 0.0066; 0.9999 0.6682 0.2444; 0.1788 0.9129 0.2455; 0.0049 0.5040 0.4943; 0.1806 0.7452 0.5004; 0.0097 0.6682 0.7564; 0.1828 0.9138 0.7540; 0.3378 0.1624 0.2444; 0.4988 0.4233 0.2390; 0.4868 0.2524 0.5094; 0.3378 0.5040 0.9752; 0.4939 0.7541 0.0075; 0.4973 0.9116 0.2478; 0.4887 0.7452 0.4959; 0.4928 0.9214 0.7557; 0.8303 0.2516 0.0054; 0.6612 0.1753 0.2413; 0.6558 0.0051 0.5016; 0.8300 0.2527 0.4979; 0.6530 0.1706 0.7614; 0.8288 0.4160 0.7497; 0.6651 0.4940 0.0073; 0.8229 0.7526 0.0055; 0.8246 0.9155 0.2485; 0.6538 0.4983 0.4947; 0.8296 0.7505 0.4984; 0.6512 0.6572 0.7510; 0.8246 0.9160 0.7566", "B": "0.1850 0.7545 0.0028; 0.3476 0.0003 0.0027; 0.4998 0.2404 0.9974; 0.3353 0.0043 0.5023; 0.3381 0.1691 0.7537; 0.4925 0.4151 0.7629; 0.3410 0.6583 0.2403; 0.3320 0.4990 0.4497; 0.3373 0.6663 0.7607; 0.6539 0.0068 0.0095; 0.8325 0.4243 0.2583; 0.6659 0.6600 0.2587", "N": "0.0009 0.9953 0.1964; 0.1706 0.2503 0.1911; 0.0036 0.1700 0.4466; 0.1888 0.4239 0.4432; 0.0037 0.9895 0.6979; 0.1879 0.2419 0.7029; 0.9998 0.1630 0.9460; 0.1635 0.4147 0.9469; 0.9823 0.4934 0.2023; 0.1916 0.7398 0.1779; 0.0048 0.6753 0.4383; 0.1912 0.9218 0.4467; 0.0030 0.4978 0.6887; 0.1923 0.7370 0.6946; 0.0177 0.6862 0.9556; 0.1906 0.9100 0.9523; 0.3385 0.9998 0.1663; 0.4942 0.2559 0.1651; 0.3355 0.1466 0.4401; 0.4728 0.4219 0.4355; 0.3366 0.0216 0.6804; 0.4774 0.2614 0.7044; 0.3502 0.1533 0.9331; 0.5053 0.3901 0.9352; 0.3355 0.5191 0.1791; 0.5009 0.7299 0.2042; 0.3321 0.6437 0.4170; 0.4785 0.9227 0.4454; 0.3552 0.5111 0.7379; 0.4788 0.7451 0.6960; 0.3207 0.6829 0.9322; 0.5011 0.9323 0.9556; 0.6616 0.0040 0.1766; 0.8312 0.2738 0.2005; 0.6563 0.1746 0.4370; 0.8318 0.4215 0.4265; 0.6605 0.0034 0.6923; 0.8303 0.2460 0.6931; 0.6503 0.1586 0.9582; 0.8347 0.4198 0.9402; 0.6817 0.5076 0.2065; 0.8088 0.7404 0.2004; 0.6617 0.6671 0.4266; 0.8281 0.9217 0.4420; 0.6435 0.4834 0.6923; 0.8277 0.7430 0.6946; 0.6571 0.6619 0.9423; 0.8070 0.9277 0.9526"}}, "run_times": ["one phase's search with PET-MAD, and its r²SCAN+rVV10 relaxations in our DFT code (96 atoms): 358 s on 4 vCPUs (AMD EPYC).", "one phase's search with PET-MAD, and its r²SCAN+rVV10 relaxations in our DFT code (96 atoms): 121 s on 8 vCPUs (AMD EPYC).", "r²SCAN+rVV10 relaxations and responses to fields and strains, for 1 phase, in our DFT code (96 atoms): 735 s on 8 vCPUs (AMD EPYC).", "the phases relaxed again in r²SCAN, in our DFT code, with steps from PET-MAD (96 atoms): 32 s on 4 vCPUs (AMD EPYC).", "r²SCAN relaxations and responses to fields and strains, for 1 phase, in our DFT code (96 atoms): 416 s on 8 vCPUs (AMD EPYC).", "the phases relaxed again in PBEsol, in our DFT code, with steps from PET-MAD (96 atoms): 32 s on 4 vCPUs (AMD EPYC).", "PBEsol relaxations and responses to fields and strains, for 1 phase, in our DFT code (96 atoms): 294 s on 8 vCPUs (AMD EPYC).", "the phases relaxed again in LDA, in our DFT code, with steps from PET-MAD (96 atoms): 41 s on 4 vCPUs (AMD EPYC).", "LDA relaxations and responses to fields and strains, for 1 phase, in our DFT code (96 atoms): 237 s on 8 vCPUs (AMD EPYC).", "HSE06 relaxations and responses to fields and strains, for 1 phase, in our DFT code (96 atoms): 91 s on one H200."]}